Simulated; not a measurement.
{"formula": "Ba2LaNbO6", "space_group": "C2/m", "property": "point defect", "of": {"defect": "Tb on La's site"}, "method": {"name": "r²SCAN supercell at one k-point, searched from several starting structures in PBEsol, corrected for its size, and set against HSE06's band edges, with the 4f electrons of Tb held in the core, as many as Tb³⁺ has", "program": "VASP 6.6.1, with our DFT code for the band edges and the permittivity, and pydefect 0.10.1 for the correction", "known_error": "This sort of defect wasn't checked systematically, but donors' levels deeper than 0.1 eV were 0.4 eV from measured ones on average, and anion vacancies' 0.6 eV; any level at which the 4f shell of Tb gains or loses an electron is missing, and so is any charge that needs one; formation energies were 0.5 eV off for Schottky and Frenkel pairs, nearly all in halides, and a like calculation of neutral oxygen vacancies was 0.8 eV off."}, "notes": ["Charges from +4 to −2 were calculated, in a supercell of 60 atoms whose images lie 10.5 Å apart. There, at one mean-value k-point, away from Γ, VASP relaxed 21 defect structures with PBEsol, and then, with r²SCAN, the best at each charge that the defect held. A relaxation stops, often at its first step in the second functional, once it is predicted to gain under 4 meV more in the first or 8 meV in the second, and that gain is counted. One that runs out of steps may have up to 50 meV left. The size correction (after Kumagai and Oba) uses a static permittivity of 35 to 61 by axis.", "The competing phases have Tb only as trivalent, so a real phase with another valence could raise the defect's least cost.", "The 4f electrons of Tb are held in the core, so any band edge, level or trapping that they would bring is left out.", "O₂ is taken as no richer than at 1000 K and 1 bar, and all else is at 0 K.", "An electron that might trap itself beside it wasn't sought. This Tb has no valence electron left to give once the defect's charge is 0, so at +2 the further holes are on the host's atoms. Only the nearest neighbours are listed, so longer bonds may be left out. In such a compound of Nb, HSE06's gap may be too wide as well as too narrow, and the levels' depths err with it. The edges' error also passes into the formation energies of charged states, and of those with a shallow or localised carrier.", "The remaining notes are on the crystal's structure and ground state.", "In a wide-gap oxide of Ti, V, Nb, Ta, Mo or W, the gap in r²SCAN is typically 0 to 15% below the measured edge of absorption, by our tests."], "caution": "Some of these results are doubtful; see the notes after them.", "values": {"host_band_gap_eV": 4.58, "stable_charges": [0], "further_charges_may_be_stable": true, "transition_levels": [], "formation_energy_with_fermi_level_at_valence_band_top_eV": {"0": 0.13}, "formation_energy_with_fermi_level_in_mid_gap_eV": 0.13, "growth_for_these_energies": {"favours_the_defect": "most", "chemical_potentials_from_elements_at_0_K_eV": {"Tb": -8.66, "La": -7.71}, "in_equilibrium_with": ["solid Ba₂TbNbO₆ from the Materials Project"]}}, "structure": {"cell": {"a": 10.529, "b": 6.092, "c": 6.171, "beta": 125.13}, "sites": [["Ba", "4i", 0.2478, 0, 0.7407], ["La", "2a", 0, 0, 0], ["Nb", "2d", 0, 0.5, 0.5], ["O", "4i", 0.2738, 0, 0.2012], ["O", "8j", 0.0402, 0.2687, 0.3152]], "relaxed_in": "r²SCAN", "starting_structure": "a measured one from the Crystallography Open Database"}, "ground_state": {"method": "r²SCAN", "program": "our DFT code", "energy_above_hull_meV_per_atom": 0, "magnetic_order": "none"}, "notes_on_the_results": {"notes": ["Aligned by the mean electrostatic potential, HSE06's valence-band top lies 0.72 eV below r²SCAN's, and its conduction-band bottom 0.29 eV above r²SCAN's, whose gap is 3.58 eV with the supercell's settings. Unless it is said below, a deep level stays put while those edges move, so its depth changes by that edge's shift.", "At a charge of 0, it has 6 O at 2.28 Å, where La had 6 O at 2.39 Å. At a charge of +2, it has 6 O at 2.19 to 2.49 Å, where La had 6 O at 2.39 Å, and 2 O atoms have moved 0.8 Å off their sites, and two O have formed a bond of 1.51 Å.", "The following capture's numbers are only for information, and aren't settled, since the energy of one of its two charges isn't. At a charge of +1 the defect can capture an electron from the conduction-band bottom, which frees 3.82 eV. The atoms then move, by 4.0 amu^½ Å in mass-weighted distance, and give 1.24 eV to phonons, so the emission peaks at 2.58 eV. Of that relaxation, 0.34 eV is the correction for the cell's size, mostly for the ions' polarisation beyond it. The motion and its forces are only those within the cell. By the forces that set off that motion, the phonons' mean energy is 50 meV, and so the Huang–Rhys factor is 25. That makes the band 0.59 eV wide at half its height in the cold, and 0.68 eV at 300 K. The two states' parabolas cross 1.3 eV up, which is the classical barrier to capture without light. Any error in HSE06's gap passes into these energies. This capture is at the level (+1/0), 0.77 eV above the valence-band top and 3.82 eV below the conduction-band bottom. That isn't among the levels above, since the state at a charge of +1 misses being stable by 0.17 eV where it comes nearest. In that state the hole traps itself. It is shared by two O, which close from 2.84 to 2.42 Å and hold 52% and 31% of its orbital.", "These further numbers aren't settled. A state at a charge of +3 isn't counted, since this method can't put a further, loosely held hole on the same footing as the trapped first one. If it is counted, then by r²SCAN's own states, at +4, +3, +2, +1 and 0, without the trapped one, (+3/+2) lies 0.15 eV above the valence-band top. A carrier in a wide orbital is counted from its band edge there, and moves with it from r²SCAN to HSE06. The energy of so spread a hole depends on the cell. At its one k-point, the perfect crystal's highest filled level lies 0.07 eV below the valence-band top.", "At a charge of +2, but for the move of the valence-band top to HSE06's, holes are bound hardly more deeply than in the perfect crystal, if at all, and may lie on the host. So that charge isn't counted. The charge +1 misses being stable by 0.17 eV. But its hole is taken to move with the valence-band top from r²SCAN to HSE06, which adds 0.72 eV, while those at +2 aren't, in much the same structure. So it may be stable, and its energy and levels aren't settled. Whether a charge more positive than 0 is stable isn't known, since that turns on an energy that this method can't give.", "These numbers aren't settled, and are only for information. With the Fermi level at the valence-band top, the formation energy came out at −1.75 eV at a charge of +2 and −0.64 eV at +1. A localised carrier's energy is from an orbital of the distorted cell without it, and moves with its band edge from r²SCAN to HSE06. Counted from the valence-band top, the runs put the level (+2/0) at 0.94 eV."]}, "run_times": {"this_property": ["Our DFT code, r²SCAN single point (10 atoms, 60 k-points): 10 s on 4 vCPUs (Intel Xeon).", "Our DFT code, HSE06 single point with band energies (10 atoms, 3×3×3 k-mesh, bands at 6 k-points): 24 s on 16 vCPUs (AMD EPYC).", "Our DFT code, r²SCAN single point with band energies (10 atoms, 5×5×5 k-mesh, bands at 4 k-points): 19 s on 4 vCPUs (Intel Xeon).", "Our DFT code, r²SCAN DFPT Γ-point phonons, permittivity and Born charges with their ground state (10 atoms, 60 k-points, further k-points of its own for the field's response): 18 s on 16 vCPUs (AMD EPYC).", "pydefect, finite-size charge corrections, 24 runs: 2 to 4 s each on 4 vCPUs (Intel Xeon), summing to 52 s.", "Its runs, timed or not, include those on the perfect crystal, and any on an element, but not those behind its hull of competing phases."]}}